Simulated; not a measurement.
{"formula": "Y5Mo2O12", "space_group": "C2", "property": "phonon spectrum", "method": {"name": "harmonic phonons by finite displacements in r²SCAN+U", "program": "Our DFT code for the forces and phonopy 4.13 for the interpolation, with our own scripts for the force constants and sums", "known_error": "In our tests of r²SCAN, 11 of 136 crystals with a measured structure had an imaginary mode, and in 7 crystals whose lowest mode was at 20i to 73i cm⁻¹, VASP's lay within 9 cm⁻¹ of it."}, "notes": ["The force constants are from frozen waves at 6 distinct wavevectors, on a superlattice that is at least 11 Å across.", "The LO–TO splitting is from Born charges and ε∞ found by perturbation theory in our DFT code with PBEsol+U, on the crystal as relaxed in PBEsol+U, with a U of 4.38 eV on Mo, so the longitudinal modes and the highest frequency are less sure than the rest.", "The optical frequencies at Γ are without the shift of the longitudinal modes.", "The zone's boundary is listed only where a wave doubles the cell.", "The dispersion's lines are in the reciprocal axes of the conventional cell, and run from Γ up to the wave that doubles the primitive cell. A point with * is interpolated, which is least sure for the lowest branches, and can make a real mode imaginary. At ζ = 0 the longitudinal modes have their shift for that direction. A mode with * that lies below the lowest calculated one may be the interpolation's own error.", "A negative frequency is an imaginary one.", "Wavevectors q are in the reciprocal axes of the conventional cell.", "The remaining notes are on the crystal's structure and ground state.", "The gap in r²SCAN+U may be too narrow, but a U on Mo or W can also open a gap in a crystal that is really a metal.", "r²SCAN+U can choose the wrong magnetic order, or give one to a crystal that really has none.", "With a U, an order of the d orbitals can distort a crystal far more than it really does."], "caution": "Some of these results are doubtful; see the notes after them.", "structure": {"cell": {"a": 12.268, "b": 5.753, "c": 7.484, "beta": 107.96}, "sites": [["Y", "2a", 0, 0, 0], ["Y", "4c", 0.1864, 0.5042, 0.3231], ["Y", "4c", 0.1949, 0.4998, 0.861], ["Mo", "2b", 0, 0.2381, 0.5], ["Mo", "2b", 0, 0.7938, 0.5], ["O", "4c", 0.0003, 0.0137, 0.2972], ["O", "4c", 0.0004, 0.5124, 0.6831], ["O", "4c", 0.1535, 0.7502, 0.0728], ["O", "4c", 0.1562, 0.2539, 0.0774], ["O", "4c", 0.1589, 0.7503, 0.5816], ["O", "4c", 0.1684, 0.2654, 0.5835]], "relaxed_in": "r²SCAN+U (U = 2.7 eV on Mo)", "starting_structure": "a measured one from the Crystallography Open Database"}, "values": {"has_imaginary_modes": true, "most_imaginary_frequency_cm-1": -237, "most_imaginary_at": "q = (1/2, 1/2, 0)", "highest_frequency_cm-1": 797, "optical_frequencies_at_gamma_cm-1": [-196, 101, 120, 137, 137, 155, 159, 171, 179, 184, 189, 195, 198, 202, 207, 228, 244, 255, 262, 274, 278, 285, 298, 302, 303, 313, 326, 335, 343, 344, 354, 362, 376, 384, 386, 395, 403, 423, 424, 458, 461, 466, 468, 496, 497, 515, 543, 566, 593, 631, 642, 701, 732, 795], "highest_longitudinal_frequency_at_gamma_cm-1": 796, "frequencies_at_zone_boundary_cm-1": {"q = (1/2, 1/2, 0)": [-237, 103, 106, 107, 113, 121, 128, 143, 145, 152, 154, 163, 174, 177, 190, 199, 209, 211, 224, 234, 244, 251, 267, 274, 298, 312, 326, 329, 349, 358, 362, 366, 370, 373, 375, 387, 397, 399, 408, 412, 430, 433, 446, 456, 460, 470, 490, 505, 529, 536, 570, 609, 643, 680, 687, 734, 786], "q = (1/2, 1/2, 1/2)": [-222, 100, 108, 117, 120, 124, 132, 145, 152, 154, 160, 171, 179, 184, 187, 200, 206, 221, 226, 234, 236, 251, 258, 278, 307, 310, 312, 330, 336, 343, 346, 370, 372, 380, 382, 387, 396, 402, 411, 419, 425, 443, 448, 452, 462, 482, 487, 491, 532, 547, 559, 603, 630, 681, 705, 750, 772], "q = (1, 0, 0)": [-197, 78, 97, 100, 104, 117, 119, 154, 160, 162, 164, 168, 173, 176, 194, 196, 197, 229, 240, 242, 254, 262, 271, 284, 286, 302, 305, 308, 321, 325, 327, 329, 339, 361, 367, 380, 383, 390, 395, 410, 436, 448, 459, 465, 475, 475, 502, 508, 545, 546, 558, 563, 661, 699, 739, 751, 797], "q = (1, 0, 1/2)": [-186, 76, 83, 104, 111, 121, 133, 141, 154, 164, 165, 176, 184, 184, 187, 201, 206, 221, 232, 238, 246, 264, 270, 277, 290, 294, 306, 311, 312, 322, 332, 335, 348, 359, 368, 374, 390, 395, 400, 410, 435, 437, 457, 466, 472, 482, 488, 518, 534, 547, 565, 566, 649, 702, 725, 776, 791], "q = (0, 0, 1/2)": [-171, 68, 75, 77, 91, 137, 141, 142, 144, 160, 166, 167, 171, 190, 199, 200, 208, 209, 237, 241, 256, 260, 277, 291, 293, 301, 302, 304, 328, 332, 334, 338, 346, 356, 362, 380, 386, 391, 405, 407, 420, 461, 463, 464, 474, 481, 490, 514, 528, 557, 562, 592, 630, 649, 715, 788, 789]}, "dispersion_cm-1": {"(ζ, 0, 0)": {"ζ = 0": [-196, 0, 0, 0, 101, 121, 137, 138, 155, 162, 171, 179, 184, 189, 195, 201, 203, 207, 237, 244, 256, 273, 278, 278, 285, 298, 302, 303, 314, 326, 335, 343, 344, 362, 368, 376, 384, 386, 403, 413, 424, 450, 461, 463, 468, 481, 497, 515, 528, 543, 586, 603, 631, 699, 732, 750, 795], "ζ = 1/2*": [-195, 48, 56, 98, 100, 110, 134, 137, 155, 156, 169, 172, 182, 185, 194, 202, 205, 216, 225, 251, 260, 267, 273, 276, 291, 299, 303, 307, 319, 323, 331, 334, 350, 352, 369, 380, 383, 389, 401, 409, 432, 449, 456, 461, 471, 486, 497, 517, 523, 552, 569, 580, 652, 699, 737, 749, 797], "ζ = 1": [-197, 78, 97, 100, 104, 117, 119, 154, 160, 162, 164, 168, 173, 176, 194, 196, 197, 229, 240, 242, 254, 262, 271, 284, 286, 302, 305, 308, 321, 325, 327, 329, 339, 361, 367, 380, 383, 390, 395, 410, 436, 448, 459, 465, 475, 475, 502, 508, 545, 546, 558, 563, 661, 699, 739, 751, 797]}, "(0, ζ, 0)": {"ζ = 0": [-196, 0, 0, 0, 103, 120, 137, 137, 156, 159, 172, 180, 184, 189, 196, 198, 202, 207, 228, 244, 255, 262, 274, 283, 285, 300, 302, 313, 320, 326, 343, 344, 354, 362, 376, 382, 386, 395, 403, 415, 423, 433, 458, 463, 466, 495, 496, 515, 543, 562, 566, 593, 642, 646, 701, 734, 796], "ζ = 1/2*": [-239, 96, 102, 110, 120, 121, 123, 133, 149, 153, 163, 164, 178, 185, 191, 191, 202, 203, 228, 237, 246, 253, 266, 288, 296, 301, 327, 338, 343, 347, 360, 365, 369, 376, 376, 386, 399, 402, 411, 413, 431, 432, 445, 457, 460, 468, 491, 504, 533, 555, 566, 582, 654, 680, 686, 733, 785], "ζ = 1": [-197, 78, 97, 100, 104, 117, 119, 154, 160, 162, 164, 168, 173, 176, 194, 196, 197, 229, 240, 242, 254, 262, 271, 284, 286, 302, 305, 308, 321, 325, 327, 329, 339, 361, 367, 380, 383, 390, 395, 410, 436, 448, 459, 465, 475, 475, 502, 508, 545, 546, 558, 563, 661, 699, 739, 751, 797]}, "(0, 0, ζ)": {"ζ = 0": [-187, 0, 0, 0, 101, 121, 137, 137, 155, 163, 171, 179, 185, 189, 195, 198, 202, 207, 242, 244, 255, 271, 278, 285, 294, 298, 303, 303, 314, 335, 342, 344, 354, 355, 362, 377, 384, 386, 403, 408, 424, 456, 461, 465, 468, 495, 497, 515, 516, 543, 566, 593, 631, 642, 732, 765, 795], "ζ = 1/4*": [-179, 38, 45, 81, 93, 114, 140, 140, 148, 158, 171, 172, 178, 190, 199, 200, 209, 218, 228, 246, 252, 263, 278, 287, 296, 297, 302, 305, 320, 335, 338, 343, 348, 354, 368, 375, 387, 388, 405, 407, 422, 458, 462, 465, 470, 487, 494, 514, 523, 549, 565, 593, 629, 646, 723, 775, 795], "ζ = 1/2": [-171, 68, 75, 77, 91, 137, 141, 142, 144, 160, 166, 167, 171, 190, 199, 200, 208, 209, 237, 241, 256, 260, 277, 291, 293, 301, 302, 304, 328, 332, 334, 338, 346, 356, 362, 380, 386, 391, 405, 407, 420, 461, 463, 464, 474, 481, 490, 514, 528, 557, 562, 592, 630, 649, 715, 788, 789]}}, "density_of_states": {"bin_width_cm-1": 40, "percent_of_modes": [0, 1, 6, 9, 10, 7, 6, 7, 9, 9, 7, 7, 4, 4, 3, 1, 2, 2, 2, 2], "percent_imaginary": 1.8}, "mean_frequency_cm-1": null, "zero_point_energy_meV_per_atom": null, "vibrational_entropy_J_per_K_mol_atoms": null, "isochoric_heat_capacity_J_per_K_mol_atoms": null}, "ground_state": {"method": "r²SCAN+U", "program": "our DFT code", "energy_above_hull_meV_per_atom": 0, "magnetic_order": "ferromagnetic"}, "notes_on_the_results": {"notes": ["There are imaginary modes at 6 of the 6 wavevectors that were calculated. The lowest calculated mode is 237i cm⁻¹ at q = (1/2, 1/2, 0). It has 53% of its kinetic energy on O and 44% on Mo. O moves furthest. So the crystal would distort at 0 K, unless zero-point motion prevents it. Heat can make such a structure stable, which harmonic phonons can't show.", "The sums over the modes don't count as values, since they need every mode to be real. With every imaginary mode, which is 1.8% of all, taken as a real one of the same size, the sums over the zone give a mean frequency of 343 cm⁻¹, a zero-point energy of 63.7 meV per atom, and at 298 K an entropy of 19.1 and a heat capacity of 19.5 J/(K·mol of atoms). The lowest gap in the spectrum runs from 609 to 626 cm⁻¹.", "The forces are those of its calculated ferromagnetic order at 0 K.", "Its d or f orbitals are ordered, and how its modes split depends on which of their states the search found.", "The remaining notes are on the crystal's structure and ground state.", "The crystal's relaxation began in space group C2/m with 19 atoms in the primitive cell, and didn't keep that symmetry."]}, "run_times": {"this_property": ["Our DFT code, r²SCAN+U single point, 265 runs (spin-polarised): from 22 s (19 atoms, 120 k-points) to 3.4 min (38 atoms, 60 k-points) on 16 vCPUs, summing to 5.6 h.", "Our DFT code, PBEsol+U single point, 5 runs (19 atoms, spin-polarised): from 12 s (30 k-points, light settings) to 64 s (180 k-points) on 4 vCPUs, summing to 2.1 min.", "Our DFT code, PBEsol+U search for the lowest filling of the orbitals, 2 runs (19 atoms, spin-polarised, light settings): 12 s (15 k-points) and 52 s (12 k-points) on 4 vCPUs (Intel Xeon).", "Our DFT code, PBEsol+U relaxation (19 atoms, 36 k-points, spin-polarised, 7 steps): 46 s on 4 vCPUs (Intel Xeon Platinum 8488C).", "Our DFT code, PBEsol+U single point with band energies, 3 runs (19 atoms, 180 k-points, spin-polarised): from 42 s (bands at 22 k-points) to 79 s (bands at 107 k-points) on 4 vCPUs (AMD EPYC), summing to 3.0 min.", "Our DFT code, PBEsol+U DFPT permittivity and Born charges with their ground state (19 atoms, 120 k-points, 240-point k-mesh for the field's response in a reduced basis, spin-polarised): 8.2 min on 16 vCPUs (AMD EPYC).", "phonopy, phonon spectrum and thermal properties from given force constants (19 atoms): 24 s on 4 vCPUs (Intel Xeon).", "phonopy, phonon density of states from given force constants (19 atoms): 4 s on 4 vCPUs (AMD EPYC).", "phonopy, phonon dispersion from given force constants (19 atoms): 1 s on 4 vCPUs (AMD EPYC).", "Together these used 93 vCPU-hours."]}}